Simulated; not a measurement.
{"formula": "Y6SnGe2S3", "space_group": "C2/m", "property": "Bader charges", "method": {"name": "r²SCAN, with Bader's analysis of the density", "program": "our DFT code", "known_error": "In our tests on over 100 crystals, our DFT code's and VASP's mean charges of an element differed by 0.01 e in the median, and by about 0.3 e at most, in perchlorates, where our DFT code's match a calculation with all the electrons."}, "notes": ["A Bader charge is not an oxidation state: in a salt it's usually smaller, and in an alloy it also counts how the atoms share the space.", "Our own script averages the atoms' charges, and gives any maximum of the density on a bond between two like atoms of a non-metal or metalloid to those atoms.", "Electrons between the atoms, as in an electride, count as an atom's unless the density has a maximum there.", "The values leave out spin–orbit coupling."], "structure": {"cell": {"a": 17.897, "b": 4.07, "c": 8.245, "beta": 103.36}, "sites": [["Y", "4i", 0.1694, 0, 0.5806], ["Y", "4i", 0.1714, 0, 0.0911], ["Y", "4i", 0.501, 0, 0.2648], ["Sn", "2a", 0, 0, 0], ["Ge", "4i", 0.3337, 0, 0.6662], ["S", "2c", 0, 0, 0.5], ["S", "4i", 0.333, 0, 0.168]], "relaxed_in": "r²SCAN", "starting_structure": "a calculated one from the Alexandria database"}, "values": {"mean_charges_e": {"Y": 1.75, "Sn": -1.79, "Ge": -2.04, "S": -1.55}, "mean_basin_volumes_Å3": {"Y": 16.1, "Sn": 38.4, "Ge": 34.1, "S": 29.7}}, "ground_state": {"method": "r²SCAN", "program": "our DFT code", "energy_above_hull_meV_per_atom": 72, "magnetic_order": "none"}, "run_times": {"this_property": ["Our DFT code, r²SCAN single point with Bader charges (12 atoms, 288 k-points): 17 s on 16 vCPUs (AMD EPYC)."]}}